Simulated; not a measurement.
{"series": "Ti(N(CH3)2)3(Cp)* + H* → Ti(N(CH3)2)3* + CpH* (CpH is cyclopentadiene, C5H6) (Cp is cyclopentadienyl, C5H5) on C54-TiSi₂(111)", "what_changes": "the layer that covers the face", "about": "These values are gathered from the members' own records, and the series may have further members that aren't given here. A pair of members is compared in the methods that have both. The methods disagree on it if two put it in opposite orders, each by more than any stated margin, and it's otherwise too close to tell if one is within that margin. Signs are counted likewise. A percentage is null where the mean size is within the margin. Agreement between methods doesn't show that they're right.", "quantities": [{"quantity": "the top above the reactants, in eV", "methods_and_checks": ["Plane-wave PAW DFT. rev-vdW-DF2 made the structures and vibrations, from starts that learned potentials proposed, and r²SCAN+rVV10, optB88-vdW and RPBE are single points on those structures. optB88-vdW is close kin to rev-vdW-DF2, so their agreement shows little. RPBE has no dispersion, so it binds large fragments too weakly, to the slab and to each other. A star marks what is adsorbed. Energies are electronic, with no zero-point energy unless they say so. PET-MAD ran with D3 dispersion. A covered cell keeps its whole layer, and no barrier to getting through that is counted. Against 15 barriers of small molecules on Ru, Rh, Ir and NiAl, derived from measurements (three are those of functionals that match molecular beams, one of them RPBE), the mean absolute error was 0.41 eV (46% of the mean size) in rev-vdW-DF2, 0.50 (55%) in r²SCAN+rVV10, 0.35 (39%) in optB88-vdW and 0.16 (18%) in RPBE. On average rev-vdW-DF2 put the 7 from the gas 0.56 eV (77%) too low, the 5 splittings on the surface 0.29 eV (31%) too low and the 3 recombinations 0.28 eV (22%) too high. In rev-vdW-DF2, 29 differences between them of over 0.2 eV (0.87 on average) were 58% off, and 86% had the right sign. So rev-vdW-DF2 missed our pass mark (0.2 eV and 25%, with differences under 50% off and 85% right in sign). RPBE met it. Trends between faces are barely tested. No measured case had a halogen, a precursor or a large ligand, or was on Mo or a silicide. That check is of clean faces. Among spectators only two values were checked, water's binding among O on Ru and CO's barrier to burning among O on Rh (with 0.44 of a layer, against the measured 0.5), and the mean absolute error was 0.18 eV (20% of the mean size) in rev-vdW-DF2, 0.33 (37%) in r²SCAN+rVV10, 0.18 (21%) in optB88-vdW and 0.27 (30%) in RPBE. These are too few for a pass."], "members": [{"member": "none", "rev-vdW-DF2": 1.98, "r²SCAN+rVV10": 2.14, "optB88-vdW": 1.95, "RPBE": 1.96}, {"member": "H*, 24 in the cell, or 13.2 a nm²", "note": "On the lowest proposed path DFT couldn't converge this step's saddle, so the barrier is only an estimate, which may be too high or too low. Its own record lists doubts. ", "rev-vdW-DF2": 1.38, "r²SCAN+rVV10": 1.41, "optB88-vdW": 1.4, "RPBE": 1.51}], "agreement": {"margin": 0.05, "all methods but RPBE": {"on_each_member's_sign": {"agree": 2, "disagree": 0}, "on_each_pair's_order": {"agree": 1, "disagree": 0}}, "all methods": {"on_each_member's_sign": {"agree": 2, "disagree": 0}, "on_each_pair's_order": {"agree": 1, "disagree": 0}}, "r²SCAN+rVV10 against rev-vdW-DF2": {"on_each_member's_sign": {"agree": 2, "disagree": 0}, "on_each_pair's_order": {"agree": 1, "disagree": 0}, "mean_difference": 0.095, "mean_absolute_difference_as_percent_of_the_mean_size": 5.7, "mean_absolute_difference_in_changes_between_members_as_percent_of_their_mean_size": 21.7}, "optB88-vdW against rev-vdW-DF2": {"on_each_member's_sign": {"agree": 2, "disagree": 0}, "on_each_pair's_order": {"agree": 1, "disagree": 0}, "mean_difference": -0.005, "mean_absolute_difference_as_percent_of_the_mean_size": 1.5, "mean_absolute_difference_in_changes_between_members_as_percent_of_their_mean_size": 8.3}, "RPBE against rev-vdW-DF2": {"on_each_member's_sign": {"agree": 2, "disagree": 0}, "on_each_pair's_order": {"agree": 1, "disagree": 0}, "mean_difference": 0.055, "mean_absolute_difference_as_percent_of_the_mean_size": 4.5, "mean_absolute_difference_in_changes_between_members_as_percent_of_their_mean_size": 25.0}}}]}